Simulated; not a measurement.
{"formula": "Nb2AuSn", "space_group": "I4/mmm", "property": "electron–phonon coupling and superconductivity", "method": {"name": "Harmonic phonons and their coupling to the electrons by linear response in PBEsol, with spin–orbit coupling, and then the isotropic Eliashberg equations, with an assumed μ* of 0.13, the conventional value (arXiv:cond-mat/9604124), which we take at the phonons' root mean square energy", "program": "dft", "known_error": "In our tests on 11 heavy superconductors it gave 0.4 to 3.4 times the measured transition temperatures, and typically 0.8 times."}, "notes": ["The mesh of phonons stands for a supercell 11 Å wide. The electrons' smearing of 0.4 eV, with which the phonons were calculated, can hide a weak charge-density wave. For the sums over the Fermi surface, the phonons and their coupling were interpolated onto a much denser mesh.", "A transition temperature of zero means that none was found down to 0.1 K.", "It's in PBEsol since we don't run r²SCAN's linear response with spin–orbit coupling."], "caution": "Some of these results are doubtful; see the notes after them.", "values": {"electron_phonon_coupling_lambda": 0.25, "lambda_by_the_element_that_moves": {"Nb": 0.14, "Au": 0.06, "Sn": 0.05}, "three_lowest_branches_share_of_lambda_percent": 31, "most_strongly_coupled_share_of_the_zone_that_gives_half_of_lambda_percent": 28, "superconducting_temperature_K": 0.0, "superconducting_temperature_at_other_mu_star_K": {"0.10": 0, "0.16": 0}, "superconducting_temperature_anisotropic_K": 0.0, "sommerfeld_coefficient_with_phonon_enhancement_mJ_per_K2_per_mol_of_formula_units": 4.2, "states_of_both_spins_at_fermi_level_per_eV_per_atom": 0.36, "plasma_energy_eV": 4.4, "root_mean_square_fermi_speed_1e6_m_per_s": 0.61, "coupling_weighted_logarithmic_mean_phonon_energy_meV": 15, "coupling_weighted_root_mean_square_phonon_energy_meV": 18, "lambda_times_mean_square_phonon_energy_meV2": 83, "phonon_energy_below_which_half_of_lambda_lies_meV": 15, "highest_phonon_energy_meV": 29}, "structure": {"cell": {"a": 4.06, "c": 8.867}, "sites": [["Nb", "4d", 0, 0.5, 0.25], ["Au", "2a", 0, 0, 0], ["Sn", "2b", 0, 0, 0.5]], "relaxed_in": "r²SCAN", "starting_structure": "a calculated one from the Alexandria database"}, "ground_state": {"method": "r²SCAN", "program": "dft", "energy_above_hull_meV_per_atom": 0, "magnetic_order": "none"}, "notes_on_the_results": {"notes": ["The values aren't for the structure given, but for the one to which it relaxes again in PBEsol without spin–orbit coupling, where its volume is 2.3% smaller.", "With an eighth of the points on the mesh for the Fermi surface, λ comes out within 1%. The full mesh's density of states is within 3% of the converged one. The phonons' own mesh wasn't refined. At q = (0.5, 0, 0.5) in the reciprocal axes of the cell that is given, where a distortion would double the primitive cell, the phonons are merely interpolated, so an instability there could be missed."]}, "run_times": {"this_property": ["PBEsol single point (4 atoms, 128 k-points): 6 s on 4 vCPUs (Intel Xeon).", "PBEsol relaxation (4 atoms, 600 k-points, 5 steps): 11 s on 4 vCPUs (Intel Xeon).", "PBEsol relaxation (4 atoms, 3,200 k-points, 5 steps): 15 s on 16 vCPUs (Intel Xeon).", "PBEsol+SOC DFPT electron–phonon coupling with its ground state, Boltzmann resistivity and Eliashberg equations (4 atoms, 432 k-points, 16-point q-mesh, 8,192-point fine k- and q-mesh): 2.3 h on 60 vCPUs (Intel Xeon).", "Together these used 139 vCPU-hours."]}}